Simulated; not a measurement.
{"title": "SiH₃CH₃(g) → SiH₃* + CH₃*, at the two atoms of one dimer (bare Si and bare Ge) on otherwise H-covered Si(001)-2×1", "sort": "dissociative adsorption", "process": "epitaxy on Si from the vapour, or its doping, pretreatment or contamination", "equation": "SiH₃CH₃(g) → SiH₃* + CH₃*", "surface": "H-covered Si(001)-2×1: rows of dimers, eight to a cell. Each dangling bond bears H, except at the reacting site. The site is the two atoms of one dimer (Si and Ge), which are bare. What it costs to uncover a site isn't counted. In the equation, * marks a group on the surface.", "molecules": ["methylsilane"], "series": [{"series": "dissociative adsorption, as the reaction changes (crystal: Si; face: (001)-2×1; cover of the other sites: H; at the two atoms of one dimer (bare Si and bare Ge))", "what_changes": "the reaction", "here": "SiH₃CH₃(g) → SiH₃* + CH₃*"}, {"series": "dissociative adsorption, as the site's atoms change (reaction: SiH₃CH₃(g) → SiH₃* + CH₃*; crystal: Si; face: (001)-2×1; cover of the other sites: H; site: the two atoms of one dimer)", "what_changes": "the site's atoms", "here": "at the two atoms of one dimer (bare Si and bare Ge)"}, {"series": "dissociative adsorption, as the site changes (reaction: SiH₃CH₃(g) → SiH₃* + CH₃*; crystal: Si; face: (001)-2×1; cover of the other sites: H; site's atoms: Si and Ge)", "what_changes": "the site", "here": "at the two atoms of one dimer (bare Si and bare Ge)"}], "method": {"slab": "The slab has 7 atomic layers, and was built at the bulk's r²SCAN+rVV10 lattice constants. Its lowest two layers are held, as is the underside's ending of H. The top's reconstruction and cover were chosen, and weren't tested against others. For this record DFT relaxed all but the 64 held atoms of the slab's 158 (GeSi₁₁₁H₄₆), in a periodic cell of 15.37 by 15.37 Å at 90° (2.36 nm²) that is 25 Å high.", "dft": "Plane-wave PAW DFT in our DFT code, with a cutoff of 510 eV (around which the plane waves fade out), the single k-point (0.25, 0.25), Gaussian smearing of 0.02 eV and a dipole correction. Each gas is one molecule in a box, at the same cutoff. Structures were converged on r²SCAN+rVV10's own forces, to 0.03 eV/Å unless a doubt says otherwise, by our optimiser, in which a learned potential only chooses the next point. Each energy is then a single point with a search for lower electronic states, magnetic ones included. The values in HSE06-D3(BJ), rev-vdW-DF2, RPBE and ωB97M-V are such single points on r²SCAN+rVV10's structures, and not those methods' own minima or saddles. RPBE has no dispersion term, so can put a state that dispersion binds, as it does a large adsorbed molecule, far too high.", "search": "Paths were searched with the potential PET-MAD (PET-MAD-S 1.6, learned from r²SCAN without spin), with D3(BJ) added. From 2 choices of reacting atoms it relaxed 99 poses with the bonds half made, tried to climb from 13 of them to saddles, and drove the bonds from 10 other starts, and found 5 paths, repeats included. The choices were of these sorts: SiH₃ goes to the Si atom and CH₃ to the Ge atom; SiH₃ goes to the Ge atom and CH₃ to the Si atom. 2 of the lowest paths were then tried in DFT. The record gives one that runs downhill from the gas if there is one, and otherwise the lowest, preferring those without side reactions. Each saddle has a negative curvature in DFT, and was followed down on both sides. A lower path, or another reaction altogether, may exist. Any barrier between the gas and the path's start wasn't searched for in DFT.", "clusters": "A value “on a cluster” is the slab's in ωB97M-V, plus the named method's less ωB97M-V's on CH18GeSi9, which is cut from each structure around the reacting atoms, with H on its 12 cut bonds. A gas is its own cluster. Those runs are our DFT code's, all-electron and scalar-relativistic, with the functionals in x2c-TZVPPall with added diffuse functions, and with no counterpoise correction. CCSD(T) is on restricted Hartree–Fock orbitals, with a frozen core and frozen natural orbitals, in x2c-TZVPPall, and MP2 adds the step to x2c-QZVPPall with diffuse functions, without extrapolating. Whatever the cluster leaves out, such as most of a molecule's binding by dispersion, stays the hybrid's. As a test of the cut, the change from r²SCAN+rVV10 to ωB97M-V in the barrier differs by 0.03 eV between cluster and slab, or 2% of that value.", "zero_point_terms": "They are harmonic, from the vibrations of 14 atoms at and around the reacting bonds, with all the others held. Each is for r²SCAN+rVV10's own states, and needn't suit a method whose value is between others.", "warnings": "The optimiser's points go through the program's interface for dynamics, which can warn of a trajectory's energy whenever the search jumps to an unrelated structure. A real change of electronic state at a given structure shows against its single point, and is then listed as a doubt."}, "known_errors": ["This sort of step missed our check against measurements. Against 3 measured activation energies of hydrides' and HCl's sticking on Si(001) and Ge(001), with zero-point terms added and the lowest of our mechanisms for each, r²SCAN+rVV10 was off by 0.33 eV on average (98% of their mean size), and too low in each. On the same structures the error was 0.26 eV (77%) in HSE06-D3(BJ), 0.21 eV (62%) in rev-vdW-DF2, 0.19 eV (57%) in RPBE. An apparent activation energy of sticking is only a rough measure of the saddle's energy from the gas.", "In 94 random steps of this kind, a second search with two to four times the tries found a path more than 0.1 eV lower, or one with no barrier, in 6, where barriers averaged 1.0 eV. Six slower ones hadn't ended, and neither search can find a mechanism that wasn't among its routes.", "On our structures, mostly of non-metals, VASP's single points repeated 133 of r²SCAN+rVV10's barriers to 0.008 eV on average (1% of their mean size), and 159 reaction energies to 0.012 eV (1%). A finer k-mesh moved such values by under 0.01 eV on average (under 1%), and by 0.17 eV at most.", "Energies are electronic ones, extrapolated to no smearing, with no zero-point, thermal or entropy terms and no spin–orbit coupling. They hold for this slab and coverage, and the slab's size wasn't varied for this case."], "reacting_bonds": {"site_and_mechanism": "SiH₃ goes to the Ge atom and CH₃ to the Si atom", "bonds_to_form": ["Si159–Ge12", "C160–Si11"], "bonds_to_break": ["Si159–C160"]}, "outcome": "One saddle was found on the path.", "values": [{"quantity": "barrier", "definition": "The energy of the saddle less that of the adsorbed complex. The path itself starts 0.30 eV above the latter, and no barrier between those two was calculated.", "eV": {"r²SCAN+rVV10": 1.37, "CCSD(T) on a cluster": 1.46, "HSE06-D3(BJ)": 1.35, "rev-vdW-DF2": 1.36, "RPBE": 1.41, "ωB97M-V": 1.43}, "agreement": "The slab's 4 methods with dispersion span 0.08 eV, or 6% of r²SCAN+rVV10's value.", "zero_point_term_to_add_eV": {"r²SCAN+rVV10": 0.0}}, {"quantity": "saddle's energy from the gas", "definition": "The energy of the saddle less that of the reactants apart. It's negative where the saddle lies below the gas's level.", "eV": {"r²SCAN+rVV10": 0.82, "CCSD(T) on a cluster": 0.91, "HSE06-D3(BJ)": 0.69, "rev-vdW-DF2": 0.84, "RPBE": 1.54, "ωB97M-V": 0.8}, "agreement": "The slab's 4 methods with dispersion agree on the sign, and span 0.15 eV, or 18% of r²SCAN+rVV10's value. RPBE, without dispersion, has the same sign as r²SCAN+rVV10.", "zero_point_term_to_add_eV": {"r²SCAN+rVV10": 0.03}}, {"quantity": "reverse barrier", "definition": "The energy of the saddle less that of the path's end.", "eV": {"r²SCAN+rVV10": 3.0, "CCSD(T) on a cluster": 3.2, "HSE06-D3(BJ)": 3.0, "rev-vdW-DF2": 2.77, "RPBE": 2.95, "ωB97M-V": 3.11}, "agreement": "The slab's 4 methods with dispersion span 0.34 eV, or 11% of r²SCAN+rVV10's value.", "zero_point_term_to_add_eV": {"r²SCAN+rVV10": 0.0}}, {"quantity": "largest rise", "definition": "Each method's own largest rise from one state to a later one, between the reactants and the products, among the states that it calculated. In r²SCAN+rVV10 it's from the adsorbed complex to the saddle.", "eV": {"r²SCAN+rVV10": 1.37, "CCSD(T) on a cluster": 1.46, "HSE06-D3(BJ)": 1.35, "rev-vdW-DF2": 1.36, "RPBE": 1.54, "ωB97M-V": 1.43}, "agreement": "The slab's 4 methods with dispersion span 0.08 eV, or 6% of r²SCAN+rVV10's value.", "zero_point_term_to_add_eV": {"r²SCAN+rVV10": 0.0}}, {"quantity": "adsorption energy", "definition": "The energy of the adsorbed complex less that of the reactants apart. It's negative where the gas binds, before it reacts. Only places near the reacting sites were searched.", "eV": {"r²SCAN+rVV10": -0.54, "CCSD(T) on a cluster": -0.55, "HSE06-D3(BJ)": -0.66, "rev-vdW-DF2": -0.51, "RPBE": 0.13, "ωB97M-V": -0.63}, "agreement": "The slab's 4 methods with dispersion agree on the sign, and span 0.15 eV, or 28% of r²SCAN+rVV10's value. RPBE, without dispersion, has the opposite sign to r²SCAN+rVV10.", "zero_point_term_to_add_eV": {"r²SCAN+rVV10": 0.03}}, {"quantity": "reaction energy", "definition": "The energy of the path's end less that of the reactants apart. It's negative where the step releases energy. The product is the minimum in which this path ends, and may not be the lowest.", "eV": {"r²SCAN+rVV10": -2.18, "CCSD(T) on a cluster": -2.28, "HSE06-D3(BJ)": -2.31, "rev-vdW-DF2": -1.93, "RPBE": -1.41, "ωB97M-V": -2.31}, "agreement": "The slab's 4 methods with dispersion agree on the sign, and span 0.38 eV, or 17% of r²SCAN+rVV10's value. RPBE, without dispersion, has the same sign as r²SCAN+rVV10.", "zero_point_term_to_add_eV": {"r²SCAN+rVV10": 0.03}}], "rate_constants": {"about": "log₁₀ of rates in s⁻¹ over one saddle at one site, by harmonic transition-state theory. Each takes its method's energies, and r²SCAN+rVV10's quantum vibrations of the atoms that the zero-point terms cover, with those under 50 cm⁻¹ raised to that. The spread is that of the methods with dispersion. It isn't the whole error, since tunnelling, other paths, anharmonic motion and the other atoms' entropy are left out. None is given where a barrier is too low for the theory, or from a molecule that the method binds by under 3kT. They haven't been checked against measurements, and aren't rates of growth or etching.", "tables": [{"of": "From the gas over the saddle. It's for a free site and an ideal gas at 1 Torr, and holds while adsorbed molecules mostly desorb again. None is given where they would mostly fill the site.", "rates": [{"celsius": 400, "log10_per_second": {"r²SCAN+rVV10": -5.3, "CCSD(T) on a cluster": -6.0, "HSE06-D3(BJ)": -4.3, "rev-vdW-DF2": -5.5, "RPBE": -10.7, "ωB97M-V": -5.2}, "spread_in_decades": 1.7}, {"celsius": 600, "log10_per_second": {"r²SCAN+rVV10": -3.7, "CCSD(T) on a cluster": -4.2, "HSE06-D3(BJ)": -3.0, "rev-vdW-DF2": -3.8, "RPBE": -7.9, "ωB97M-V": -3.6}, "spread_in_decades": 1.2}, {"celsius": 800, "log10_per_second": {"r²SCAN+rVV10": -2.7, "CCSD(T) on a cluster": -3.1, "HSE06-D3(BJ)": -2.0, "rev-vdW-DF2": -2.8, "RPBE": -6.0, "ωB97M-V": -2.6}, "spread_in_decades": 1.1}, {"celsius": 1000, "log10_per_second": {"r²SCAN+rVV10": -1.9, "CCSD(T) on a cluster": -2.3, "HSE06-D3(BJ)": -1.4, "rev-vdW-DF2": -2.0, "RPBE": -4.7, "ωB97M-V": -1.8}, "spread_in_decades": 0.9}]}, {"of": "From the adsorbed complex over the saddle. The molecule can desorb instead, so this doesn't rank gases by how readily they react.", "rates": [{"celsius": 400, "log10_per_second": {"r²SCAN+rVV10": 1.7, "CCSD(T) on a cluster": 1.0, "HSE06-D3(BJ)": 1.9, "rev-vdW-DF2": 1.8, "RPBE": null, "ωB97M-V": 1.2}, "spread_in_decades": 0.9}, {"celsius": 600, "log10_per_second": {"r²SCAN+rVV10": 4.1, "CCSD(T) on a cluster": 3.5, "HSE06-D3(BJ)": 4.2, "rev-vdW-DF2": 4.1, "RPBE": null, "ωB97M-V": 3.7}, "spread_in_decades": 0.7}, {"celsius": 800, "log10_per_second": {"r²SCAN+rVV10": 5.5, "CCSD(T) on a cluster": 5.1, "HSE06-D3(BJ)": 5.6, "rev-vdW-DF2": 5.6, "RPBE": null, "ωB97M-V": 5.2}, "spread_in_decades": 0.5}, {"celsius": 1000, "log10_per_second": {"r²SCAN+rVV10": 6.6, "CCSD(T) on a cluster": 6.2, "HSE06-D3(BJ)": 6.6, "rev-vdW-DF2": 6.6, "RPBE": null, "ωB97M-V": 6.3}, "spread_in_decades": 0.4}]}, {"of": "Backwards from the path's end over the saddle.", "rates": [{"celsius": 400, "log10_per_second": {"r²SCAN+rVV10": -10.5, "CCSD(T) on a cluster": -11.9, "HSE06-D3(BJ)": -10.5, "rev-vdW-DF2": -8.8, "RPBE": -10.1, "ωB97M-V": -11.3}, "spread_in_decades": 3.1}, {"celsius": 600, "log10_per_second": {"r²SCAN+rVV10": -5.3, "CCSD(T) on a cluster": -6.5, "HSE06-D3(BJ)": -5.3, "rev-vdW-DF2": -4.0, "RPBE": -5.1, "ωB97M-V": -5.9}, "spread_in_decades": 2.5}, {"celsius": 800, "log10_per_second": {"r²SCAN+rVV10": -2.1, "CCSD(T) on a cluster": -3.0, "HSE06-D3(BJ)": -2.1, "rev-vdW-DF2": -1.0, "RPBE": -1.9, "ωB97M-V": -2.6}, "spread_in_decades": 2.0}, {"celsius": 1000, "log10_per_second": {"r²SCAN+rVV10": 0.1, "CCSD(T) on a cluster": -0.7, "HSE06-D3(BJ)": 0.1, "rev-vdW-DF2": 1.0, "RPBE": 0.3, "ωB97M-V": -0.3}, "spread_in_decades": 1.7}]}]}, "notes": ["HSE06-D3(BJ)'s values are less sure, since the program warned of the surface before the step (dispersion reference change)."], "states": {"about": "All of these are r²SCAN+rVV10's, unless a key names another method. An atom's number is its place in the cell, and a bonded neighbour is any atom within about 1.3 times the sum of the covalent radii, which at a saddle can be a mere contact. Energies count from the surface before the step, with any arriving gas far away. An imaginary wavenumber is from DFT's curvature along a direction that the optimiser's model gave, so its size is a lower limit. Stiff vibrations are the harmonic ones above 1300 cm⁻¹, of the atoms around the reacting bonds alone. Bader's charges are left out where their basins were doubtful, and on a slab with covalent bonds between like atoms, where their signs can mislead. Löwdin's are on another scale, and are too positive by the electrons that their orbitals miss, as their mean shows. A slab's gap and edges are those of the whole thin slab at its k-points, surface states and underside included, so they aren't the material's own. Those points omit Γ, so they can overstate even the slab's gap, and serve only to compare states. Where a molecule has no bound empty level, its LUMO is a state of its box. The dipole is the whole cell's, and is positive where its positive end is on top.", "in_order": [{"state": "the surface before the step", "is": "a minimum", "bonded_neighbours_Å": {"Si11": "Si23 2.33, Si27 2.33, Ge12 2.40", "Ge12": "Si11 2.40, Si24 2.46, Si28 2.46"}, "loewdin_charges_e": {"Si11": 0.26, "Ge12": -0.19, "mean of all atoms": 0.04}, "gap_eV": {"r²SCAN+rVV10": 1.22, "HSE06-D3(BJ)": 1.63}, "band_edges_from_the_vacuum_eV": {"r²SCAN+rVV10": {"highest_filled": -5.27, "lowest_empty": -4.05}, "HSE06-D3(BJ)": {"highest_filled": -5.46, "lowest_empty": -3.83}}, "dipole_e_Å": 0.15}, {"state": "the arriving gas", "is": "a molecule of SiCH₆", "lengths_Å": {"Si159–C160": 1.87}, "stiff_vibrations_per_cm": [1457, 1458, 2216, 2217, 2221, 3039, 3117, 3118], "bonded_neighbours_Å": {"Si159": "H166 1.48, H165 1.48, H164 1.48, C160 1.87", "C160": "H162 1.09, H163 1.09, H161 1.09, Si159 1.87"}, "loewdin_charges_e": {"Si159": 0.74, "C160": -0.77, "mean of all atoms": 0.04}, "homo_lumo_gap_eV": {"r²SCAN+rVV10": 8.06, "HSE06-D3(BJ)": 8.33}}, {"state": "the adsorbed complex", "is": "a minimum off the path, the lowest that was found with the gas whole, which may lie at another site", "energy_eV": -0.54, "lengths_Å": {"Si159–C160": 1.85, "H166–Si11": 1.78, "Si159–Si11": 3.15}, "stiff_vibrations_per_cm": [1434, 1437, 1878, 2235, 2254, 3025, 3109, 3120], "bonded_neighbours_Å": {"Si11": "H166 1.78, Si27 2.35, Si23 2.35, Ge12 2.46", "Si159": "H164 1.48, H165 1.48, H166 1.55, C160 1.85", "C160": "H162 1.09, H161 1.09, H163 1.09, Si159 1.85", "H166": "Si159 1.55, Si11 1.78"}, "loewdin_charges_e": {"Si11": 0.26, "Si159": 0.85, "C160": -0.75, "H166": -0.1, "mean of all atoms": 0.04}, "gap_eV": {"r²SCAN+rVV10": 1.63, "HSE06-D3(BJ)": 2.05}, "dipole_e_Å": 0.54, "other_bonds_since_the_reactants": "Si11–H166 formed"}, {"state": "the path's start", "is": "a minimum", "energy_eV": -0.24, "lengths_Å": {"Si159–Ge12": 4.51, "C160–Si11": 3.44, "Si159–C160": 1.87}}, {"state": "the saddle", "is": "a saddle", "energy_eV": 0.82, "lengths_Å": {"Si159–Ge12": 3.12, "C160–Si11": 2.14, "Si159–C160": 2.23}, "angles_deg": {"C160–Si159–Ge12": 95, "Si159–C160–Si11": 71}, "imaginary_wavenumber_per_cm": 291, "stiff_vibrations_per_cm": [1420, 1439, 2189, 2195, 2265, 3012, 3074, 3137], "bonded_neighbours_Å": {"Si11": "C160 2.14, Si23 2.37, Si27 2.38, Si159 2.53, Ge12 2.57", "Ge12": "Si28 2.46, Si24 2.48, Si11 2.57", "Si159": "H166 1.47, H165 1.48, H164 1.48, C160 2.23, Si11 2.53", "C160": "H162 1.09, H163 1.09, H161 1.09, Si11 2.14, Si159 2.23"}, "loewdin_charges_e": {"Si11": 0.23, "Ge12": -0.22, "Si159": 0.69, "C160": -0.65, "mean of all atoms": 0.04}, "gap_eV": {"r²SCAN+rVV10": 1.47, "HSE06-D3(BJ)": 1.92}, "dipole_e_Å": 0.48}, {"state": "the path's end", "is": "a minimum", "energy_eV": -2.18, "lengths_Å": {"Si159–Ge12": 2.37, "C160–Si11": 1.88, "Si159–C160": 4.0}, "stiff_vibrations_per_cm": [1445, 1446, 2200, 2210, 2216, 3018, 3099, 3103], "bonded_neighbours_Å": {"Si11": "C160 1.88, Si23 2.36, Si27 2.36, Ge12 2.45", "Ge12": "Si159 2.37, Si24 2.40, Si28 2.40, Si11 2.45", "Si159": "H165 1.48, H164 1.49, H166 1.49, Ge12 2.37", "C160": "H161 1.09, H162 1.09, H163 1.09, Si11 1.88"}, "loewdin_charges_e": {"Si11": 0.4, "Ge12": -0.12, "Si159": 0.43, "C160": -0.73, "mean of all atoms": 0.04}, "gap_eV": {"r²SCAN+rVV10": 1.98, "HSE06-D3(BJ)": 2.43}, "dipole_e_Å": 0.31}]}, "structures": {"about": "Positions in Å of the reacting groups and the atoms that hold them, with the vacuum along +z. The slab is periodic in its plane, so two bonded atoms may be printed a cell apart. The minima and saddles are r²SCAN+rVV10's.", "the path's start": "Si11 8.76 7.69 14.56; Ge12 11.03 7.70 15.36; Si23 7.79 5.73 13.76; Si24 11.42 5.82 13.82; Si27 7.79 9.64 13.75; Si28 11.42 9.56 13.80; Si159 7.93 6.61 18.44; C160 6.83 7.71 17.41; H161 6.04 8.16 18.01; H162 7.39 8.54 16.97; H163 6.35 7.15 16.60; H164 7.12 5.55 19.10; H165 8.96 5.96 17.60; H166 8.61 7.41 19.49", "the saddle": "Si11 8.51 7.70 14.91; Ge12 11.03 7.75 15.40; Si23 7.78 5.74 13.79; Si24 11.39 5.85 13.85; Si27 7.85 9.63 13.69; Si28 11.42 9.56 13.79; Si159 8.72 6.69 17.22; C160 7.24 8.21 16.55; H161 6.99 7.86 17.56; H162 7.50 9.26 16.64; H163 6.32 8.05 15.98; H164 7.60 5.86 17.72; H165 9.75 5.71 16.79; H166 9.23 7.59 18.27", "the path's end": "Si11 8.36 7.69 15.02; Ge12 10.81 7.69 15.03; Si23 7.80 5.77 13.77; Si24 11.42 5.75 13.76; Si27 7.80 9.60 13.77; Si28 11.42 9.63 13.76; Si159 11.64 7.71 17.25; C160 7.67 7.69 16.78; H161 7.99 6.80 17.32; H162 8.01 8.57 17.33; H163 6.58 7.70 16.75; H164 11.07 6.57 18.02; H165 13.12 7.60 17.25; H166 11.25 8.97 17.92"}, "run_times": ["relaxations with the learned potential PET-MAD and D3(BJ) (158 atoms): 25 s on 8 vCPUs (Intel Xeon).", "r²SCAN+rVV10 relaxation in our DFT code, with the learned potential PET-MAD choosing the steps, 6 runs (158 to 166 atoms): 40 to 146 s each on 16 vCPUs (AMD EPYC, Intel Xeon).", "r²SCAN+rVV10 single point in our DFT code, with a search for lower electronic states, 9 runs (158 to 166 atoms): 94 to 188 s each on 16 vCPUs (AMD EPYC).", "search for the step's paths with the learned potential PET-MAD and D3(BJ) (166 atoms): 3,262 s on 16 vCPUs (Intel Xeon).", "r²SCAN+rVV10 relaxation of a molecule in our DFT code, with the learned potential PET-MAD choosing the steps (8 atoms): 19 s on 8 vCPUs (AMD EPYC).", "r²SCAN+rVV10 single point of a molecule in our DFT code, with a search for lower electronic states (8 atoms): 18 s on 8 vCPUs (AMD EPYC).", "r²SCAN+rVV10 search for saddles and their ends in our DFT code, with the learned potential PET-MAD choosing the steps (166 atoms): 992 s on 16 vCPUs (AMD EPYC).", "rev-vdW-DF2 single point of a molecule in our DFT code, with a search for lower electronic states (8 atoms): 14 s on 8 vCPUs (AMD EPYC).", "RPBE single point of a molecule in our DFT code, with a search for lower electronic states (8 atoms): 9 s on 8 vCPUs (AMD EPYC).", "HSE06-D3(BJ) single point of a molecule in our DFT code, with a search for lower electronic states (8 atoms): 14 s on 8 vCPUs (AMD EPYC).", "ωB97M-V single point of a molecule in our DFT code, with a search for lower electronic states (8 atoms): 40 s on 8 vCPUs (AMD EPYC).", "rev-vdW-DF2 single point in our DFT code, with a search for lower electronic states (158 atoms): 65 s on 16 vCPUs (AMD EPYC).", "RPBE single point in our DFT code, with a search for lower electronic states (158 atoms): 49 s on 16 vCPUs (AMD EPYC).", "HSE06-D3(BJ) single point in our DFT code, with a search for lower electronic states (158 atoms): 29 s on one H200.", "ωB97M-V single point in our DFT code, with a search for lower electronic states (158 atoms): 64 s on one H200.", "rev-vdW-DF2 single points on 3 structures in our DFT code, with a search for lower electronic states (166 atoms): 385 s on 16 vCPUs (AMD EPYC).", "RPBE single points on 3 structures in our DFT code, with a search for lower electronic states (166 atoms): 211 s on 16 vCPUs (AMD EPYC).", "HSE06-D3(BJ) single points on 3 structures in our DFT code, with a search for lower electronic states (166 atoms): 77 s on one H200.", "ωB97M-V single points on 3 structures in our DFT code, with a search for lower electronic states (166 atoms): 225 s on one H200.", "r²SCAN+rVV10 force constants by finite differences in our DFT code, 4 runs (158 to 166 atoms): 332 to 1,595 s each on 16 vCPUs (AMD EPYC).", "r²SCAN+rVV10 force constants by finite differences in our DFT code (8 atoms): 98 s on 8 vCPUs (AMD EPYC).", "single points of a molecule or a capped cluster in HSE06-D3(BJ), ωB97M-V, r²SCAN+rVV10, in a triple-zeta basis, in our DFT code, 5 runs (8 to 29 atoms): 5 to 70 s each on 8 vCPUs (AMD EPYC, Intel Xeon).", "CCSD(T) of a molecule or a capped cluster in a triple-zeta basis, with MP2 in a quadruple-zeta one, in our DFT code, 4 runs (21 to 29 atoms): 57 to 443 s each on 32 vCPUs (AMD EPYC, Intel Xeon).", "CCSD(T) of a molecule or a capped cluster in a triple-zeta basis, with MP2 in a quadruple-zeta one, in our DFT code (8 atoms): 9 s on 8 vCPUs (AMD EPYC)."]}